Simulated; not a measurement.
{"formula": "In4(P2S6)3", "space_group": "P2_1/c", "property": "relaxed structure and formation energy", "method": {"name": "r²SCAN+rVV10", "program": "dft", "known_error": "On layered crystals in our tests, it missed measured formation enthalpies by 0.08 eV per atom and volumes by 1.9% on average. Its competing phases and elements may have used any of our builds. Put on one zero, their energies agreed within 0.13 meV per atom in nine of ten, but about one magnetic run in fifty ended in another state."}, "notes": ["A learned potential took the relaxation's first steps, and DFT finished it. No distortion of lower symmetry was looked for, except any that an order of spins or orbitals brings, so the crystal may be unstable against one.", "The hull is built from a list of measured and predicted phases of these elements, in the same method. Most of those were relaxed by a learned potential and then loosely by DFT, which in a few left the potential's cell as it was.", "A label such as In1 counts that element's sites, in the structure's order.", "The formation energy is relative to fcc In, black P (measured enthalpies usually start from red P or else from white P, which lies higher) and orthorhombic S₈.", "Our list of phases has no other structure of this formula, so none was compared.", "The gap in r²SCAN+rVV10 is typically 20 to 30% too narrow, by our tests."], "structure": {"cell": {"a": 6.854, "b": 10.537, "c": 18.248, "beta": 107.34}, "sites": [["In", "4e", 0.0004, 0.1497, 0.3242], ["In", "4e", 0.002, 0.179, 0.0107], ["P", "4e", 0.1691, 0.0085, 0.8533], ["P", "4e", 0.1711, 0.5129, 0.6861], ["P", "4e", 0.1704, 0.0035, 0.516], ["S", "4e", 0.2463, 0.5057, 0.584], ["S", "4e", 0.2469, 0.5107, 0.9184], ["S", "4e", 0.2465, 0.1739, 0.9158], ["S", "4e", 0.2538, 0.0183, 0.7571], ["S", "4e", 0.2517, 0.6579, 0.0818], ["S", "4e", 0.2587, 0.6523, 0.4136], ["S", "4e", 0.2581, 0.6734, 0.7459], ["S", "4e", 0.2601, 0.1487, 0.2448], ["S", "4e", 0.2606, 0.1554, 0.5851]], "relaxed_in": "r²SCAN+rVV10", "before_relaxation": {"source": "a measured one from the Crystallography Open Database", "space_group": "P2_1/c", "cell": {"a": 6.842, "b": 10.528, "c": 18.266, "beta": 107.67}, "sites": [["In", "4e", 0.0017, 0.1505, 0.3237], ["In", "4e", 0.0024, 0.1801, 0.012], ["P", "4e", 0.1702, 0.008, 0.8538], ["P", "4e", 0.1697, 0.5129, 0.6851], ["P", "4e", 0.1706, 0.0023, 0.5161], ["S", "4e", 0.2454, 0.5045, 0.5837], ["S", "4e", 0.2462, 0.5104, 0.918], ["S", "4e", 0.2476, 0.1735, 0.9162], ["S", "4e", 0.2523, 0.0173, 0.7567], ["S", "4e", 0.2518, 0.6574, 0.0814], ["S", "4e", 0.259, 0.6532, 0.4138], ["S", "4e", 0.2588, 0.674, 0.7457], ["S", "4e", 0.261, 0.149, 0.2445], ["S", "4e", 0.2622, 0.155, 0.5847]]}}, "values": {"formation_energy_eV_per_atom": -0.495, "energy_above_hull_meV_per_atom": 0, "cohesive_energy_eV_per_atom": 3.61, "band_gap_eV": 1.93, "gap_is_direct": false, "least_direct_gap_eV": 2.0, "density_g_per_cm3": 3.23, "volume_Å3_per_atom": 22.46, "magnetic_order": "none", "dimensions_of_bonding": 2, "is_polar": false, "nearest_neighbours_Å": {"P–S": 2.01, "In–S": 2.57}, "neighbours": {"In1 and In2": "6 S at 2.57 to 2.78 Å [InS₆ octahedron, angles 80 to 106°]", "P1, P2 and P3": "3 S at 2.01 to 2.08 Å and 1 P at 2.23 Å", "S1, S3 and S5": "1 P at 2.06 to 2.08 Å and 2 In at 2.65 to 2.78 Å", "S2, S4, S6, S7, S8 and S9": "1 P at 2.01 to 2.02 Å and 1 In at 2.57 to 2.63 Å (P–S–In 98 to 107°)"}, "shortest_distances_of_other_pairs_Å": {"In–In": 3.79}, "lowest_mixture_of_other_formulas": [{"formula": "InPS4", "space_group": "I-4", "share_of_atoms": 0.857, "formation_energy_eV_per_atom": -0.492, "structure_is_from": "the Materials Project"}, {"formula": "PS", "space_group": "P2_1/c", "share_of_atoms": 0.143, "formation_energy_eV_per_atom": -0.182, "structure_is_by_analogy": true}], "energy_above_that_mixture_meV_per_atom": -48}, "measured": ["Measured at an unlisted temperature: a = 6.842 Å, b = 10.528 Å, c = 18.266 Å and β = 107.67° (Diehl and Carpentier, Acta Crystallographica B 34, 1097, 1978; COD 2106499). The relaxed volume is 0.3% larger. In the measured cell, the relaxed fractional coordinates put every atom within 0.03 Å of its measured place.", "Measured: density 3.24 g/cm³ (low-temperature monoclinic, single crystal).", "Measured: volume 22.39 Å³/atom (diffraction)."], "notes_on_the_results": {"notes": ["Through its 6 S, In1 shares an edge with 1 In, and corners with 6 P. Through its 6 S, In2 shares edges with 2 In, and corners with 6 P. Through its 3 S, each P shares corners with 4 In.", "The strongest bonds, judged by their lengths, form layers, and the shortest contact between those is S–S at 3.72 Å.", "The PS in the mixture lies 24 meV per atom below a measured form, which is in space group C2/c (COD 2106562).", "The relaxed crystal is itself among the listed phases, one from the Materials Project, and the Materials Project or the COD lists a sample in its space group.", "No moments survive from a start with parallel spins.", "The band gap is indirect, from the zone-boundary point k = (0.5, 0, 0) to Γ. The least direct gap lies at Γ. Here k is in the reciprocal axes of the conventional cell."]}, "run_times": {"relaxation_and_ground_state": ["The learned potential PET-MAD, first guess at the structure, which DFT may not use (56 atoms): 12 s on 4 vCPUs (Intel Xeon).", "r²SCAN+rVV10 single point (56 atoms, 12 k-points, spin-polarised): 30 s on 16 vCPUs (AMD EPYC).", "r²SCAN+rVV10 relaxation, 2 runs (56 atoms): 41 s (12 k-points, 8 steps) and 59 s (36 k-points, 2 steps) on 16 vCPUs.", "r²SCAN+rVV10 single point with band energies, 2 runs (56 atoms, 12 k-points): 29 s (bands at 21 k-points) and 32 s (bands at 28 k-points) on 16 vCPUs (AMD EPYC).", "Together these used 52 vCPU-minutes."]}}